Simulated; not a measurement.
{"formula": "MgSc2Te4", "space_group": "Fd-3m", "property": "large polarons", "method": {"name": "r²SCAN+rVV10, by Fröhlich's model and Feynman's solution of it, from the band masses, the Born charges and the vibrations at Γ, with the response to a field in r²SCAN", "program": "dft", "known_error": "In our tests on six simple semiconductors and halides, the electrons' coupling lay within 20% of the value that follows from measurements in five (listed by Devreese, arXiv:cond-mat/0004497) and was half of it in CuCl (whose measured phonon we took from memory), and holes, edges of d or f bands and compounds of Pb, Bi or Po weren't tested."}, "notes": ["Spin–orbit coupling is left out. Where an edge is made of the levels of Te, other than s levels, it can change that carrier's mass severalfold, and the other values change with the mass.", "Masses are in electron masses, at the polar phonons' energy from each band edge, and α is the Fröhlich coupling. The model leaves out short-range forces, which can trap a carrier whatever its α.", "The remaining notes are on the crystal's structure and ground state.", "Without spin–orbit coupling, a narrow gap in r²SCAN+rVV10 of a compound of Sb, Te, Hg or Tl can be too wide as well as too narrow.", "With spin–orbit coupling a gap in r²SCAN+rVV10 is usually too narrow, so it needn't be nearer the real one than the gap without."], "caution": "Some of these results are doubtful; see the notes after them.", "values": {"electron_frohlich_coupling": 0.743, "electron_polaron_binding_meV": 23, "electron_polaron_mass_m_e": 0.46, "hole_frohlich_coupling": 0.827, "hole_polaron_binding_meV": 25, "hole_polaron_mass_m_e": 0.66, "mean_longitudinal_polar_phonon_meV": 30}, "structure": {"origin_choice": 2, "cell": {"a": 12.054}, "sites": [["Mg", "8a", 0.125, 0.125, 0.125], ["Sc", "16d", 0.5, 0.5, 0.5], ["Te", "32e", 0.2573, 0.2573, 0.2573]], "relaxed_in": "r²SCAN+rVV10", "starting_structure": "a calculated one, made by putting other elements into a structure from the Materials Project or the Crystallography Open Database and relaxing it with the learned potential PET-OMat"}, "ground_state": {"method": "r²SCAN+rVV10", "program": "dft", "energy_above_hull_meV_per_atom": 8, "magnetic_order": "none"}, "notes_on_the_results": {"notes": ["ε∞ is 8.34 and ε₀ is 15.3, and 1/ε∞ − 1/ε₀, as a mean over directions, is 0.0546. The longitudinal polar modes that screen most lie between 25 and 34 meV.", "Electrons, at Γ: the conductivity mass is 0.40, and α uses ⟨√m⟩² = 0.40. Summed over the polar modes, α is 0.74, and with a mean phonon of 30 meV the length √(ħ/2mω) is 17.6 Å. The polaron is bound by 22.7 meV, and its mass is 0.46.", "Holes, at Γ: the conductivity mass is 0.57, and α uses ⟨√m⟩² = 0.50, over 3 bands. Summed over the polar modes, α is 0.83, and with a mean phonon of 30 meV the length √(ħ/2mω) is 15.8 Å. The polaron is bound by 25.3 meV, and its mass is 0.66. By direction and band, the masses run from about 0.15 to 1.2 or more, so one mass stands for them only roughly.", "With so narrow a calculated gap, ε∞ and a light band's mass can be far off, and the polarons' values with them."]}, "run_times": {"this_property": ["r²SCAN+rVV10 finite-difference Γ-point phonons with their ground state (14 atoms, 5×5×5 k-mesh): 67 s on 16 vCPUs (AMD EPYC).", "r²SCAN DFPT permittivity and Born charges with their ground state (14 atoms, 5×5×5 k-mesh, further k-points of its own for the field's response): 1.9 min on 4 vCPUs (AMD EPYC).", "r²SCAN+rVV10 single point with band energies (14 atoms, 4×4×4 k-mesh, bands at 49 k-points): 14 s on 16 vCPUs (AMD EPYC).", "Together these used 29 vCPU-minutes."]}}